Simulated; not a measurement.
{"formula": "La2RhAu3Ge4", "space_group": "P-4m2", "property": "electric field gradients and quadrupole couplings", "method": {"name": "r²SCAN", "program": "dft", "known_error": "These runs use's own PAW data, which differ from the ground state's."}, "notes": ["The gradients are for atoms at rest. Vzz is the tensor's principal value of largest size. A coupling is the size of eQVzz/h, for the isotope's tabulated quadrupole moment Q (Stone, IAEA, INDC(NDS)-0833, 2021). A site's number counts its element's sites in the structure's order.", "Spin–orbit coupling is left out, which can move the gradients at and beside Au. In our tests it moved some heavy elements' by next to nothing, and Bi's in Bi₂Se₃ by over half."], "caution": "Some of these results are doubtful; see the notes after them.", "structure": {"cell": {"a": 4.422, "c": 10.463}, "sites": [["La", "2g", 0, 0.5, 0.2437], ["Rh", "1a", 0, 0, 0], ["Au", "1b", 0.5, 0.5, 0], ["Au", "2g", 0, 0.5, 0.634], ["Ge", "1c", 0.5, 0.5, 0.5], ["Ge", "1d", 0, 0, 0.5], ["Ge", "2g", 0, 0.5, 0.8767]], "relaxed_in": "r²SCAN", "starting_structure": "a calculated one from the Alexandria database"}, "values": {"sites": {"La": {"Vzz_1e21_V_per_m2": 3.15, "asymmetry": 0.64, "isotope": "139La", "quadrupole_coupling_size_MHz": 15.7, "highest_NQR_line_MHz": 3.21}, "Rh": {"Vzz_1e21_V_per_m2": -2.24, "asymmetry": 0.0}, "Au1": {"Vzz_1e21_V_per_m2": -3.48, "asymmetry": 0.0, "Vzz_axis": "along c", "isotope": "197Au", "quadrupole_coupling_size_MHz": 46.0, "highest_NQR_line_MHz": 23.0}, "Au2": {"Vzz_1e21_V_per_m2": -2.65, "asymmetry": 0.38, "Vzz_axis": "along c (towards a neighbouring Ge)", "isotope": "197Au", "quadrupole_coupling_size_MHz": 35.1, "highest_NQR_line_MHz": 18.0}, "Ge1": {"Vzz_1e21_V_per_m2": -8.41, "asymmetry": 0.0, "isotope": "73Ge", "quadrupole_coupling_size_MHz": 39.8, "highest_NQR_line_MHz": 6.64}, "Ge2": {"Vzz_1e21_V_per_m2": -8.31, "asymmetry": 0.0, "isotope": "73Ge", "quadrupole_coupling_size_MHz": 39.4, "highest_NQR_line_MHz": 6.57}, "Ge3": {"Vzz_1e21_V_per_m2": -4.39, "asymmetry": 0.16, "isotope": "73Ge", "quadrupole_coupling_size_MHz": 20.8, "highest_NQR_line_MHz": 3.46}}}, "ground_state": {"method": "r²SCAN", "program": "dft", "energy_above_hull_meV_per_atom": 59, "magnetic_order": "none"}, "notes_on_the_results": {"notes": ["By Löwdin's projections in the DFT code, Au1's d orbitals hold 9.54 electrons, and dxy + dx²−y² − (dxz + dyz)/2 − dz² is +0.01, with z along the axis of Vzz; Au2's d orbitals hold 9.51 electrons, and dxy + dx²−y² − (dxz + dyz)/2 − dz² is 0.00, with z along the axis of Vzz. These counts move charge from anions to cations, so they compare only between sites with like neighbours, and to about 0.03 electron. A positive imbalance makes Vzz more positive, but uneven p orbitals, which aren't counted, often outweigh it.", "The gradient at Au1 and Au2 is less sure than the known error says. Those of linear gold(I) were 11 to 38% too small, and those of square-planar gold(III) up to 1.9 mm/s off, most of all where the measured one is near zero.", "At La, Rh, Ge1, Ge2 and Ge3, a coarser mesh of k-points may change the gradient by up to a quarter, or by 0.04 × 10²¹ V/m² where it is small."]}, "run_times": {"this_property": ["r²SCAN single point with electric field gradients (10 atoms, 1,960 k-points): 3.5 min on 4 vCPUs (Intel Xeon).", "r²SCAN single point with electric field gradients on a coarser k-mesh as a check (10 atoms, 968 k-points): 51 s on 4 vCPUs (Intel Xeon).", "r²SCAN single point (10 atoms, 432 k-points): 45 s on 4 vCPUs (AMD EPYC).", "Together these used 20 vCPU-minutes."]}}